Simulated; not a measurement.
{"formula": "YSeF", "space_group": "P4/nmm", "property": "refractive index and optical absorption", "method": {"name": "r²SCAN by independent particles, moved to HSE06's gap, without excitons, local fields, phonons or spin–orbit coupling", "program": "dft", "known_error": "In our tests on 54 crystals with direct gaps over 1.2 eV, it missed the refractive index measured below the gap by 3% on average, while Abbe numbers were about a quarter too high, and absorption near the edge was often only half the measured."}, "notes": ["The onsets share the error of HSE06's gap. In our tests on 150 semiconductors to which it gave 1 to 4 eV, HSE06 missed the measured gap by 0.3 eV on average, and was up to about 1 eV too narrow in ionic ones.", "The remaining notes are on the crystal's structure and ground state.", "The gap in r²SCAN is typically 20 to 30% too narrow, by our tests."], "caution": "Some of these results are doubtful; see the notes after them.", "structure": {"origin_choice": 2, "cell": {"a": 3.874, "c": 7.08}, "sites": [["Y", "2c", 0.25, 0.25, 0.2148], ["Se", "2c", 0.25, 0.25, 0.6452], ["F", "2a", 0.75, 0.25, 0]], "relaxed_in": "r²SCAN", "starting_structure": "a calculated one from the Alexandria database"}, "values": {"refractive_index_at_long_wavelengths": 2.48, "electronic_permittivity": 6.15, "refractive_index_at_589_nm": 2.68, "refractive_index_at_589_nm_by_polarisation": {"across c": 2.79, "along c": 2.44}, "birefringence_at_long_wavelengths": 0.223, "birefringence_at_589_nm": 0.348, "abbe_number": null, "onset_of_direct_absorption_at_1_per_μm_eV": 2.22, "onset_above_band_gap_eV": 0.36, "onset_of_direct_absorption_at_10_per_μm_eV": 3.79, "direct_absorption_at_589_nm_per_μm": 0.55, "efficiency_of_an_ideal_solar_cell_0.5_μm_thick_by_direct_absorption_percent": 16.5}, "ground_state": {"method": "r²SCAN", "program": "dft", "energy_above_hull_meV_per_atom": 26, "magnetic_order": "none"}, "notes_on_the_results": {"notes": ["Every transition is moved up by 0.39 eV, which makes the least direct gap 1.86 eV, as in HSE06. That is also its band gap.", "The transition across r²SCAN's least direct gap, at Γ, is forbidden or nearly so: its Kane energy 2|p|²/m is under 0.01 eV. The first transition at that point whose mean Kane energy is 1 eV or more lies 1.55 eV higher.", "Direct absorption that is under 1 per μm, but can still matter in a thick piece, begins at the least direct gap of 1.86 eV.", "Some polarisation reaches 1 per μm at 2.16 eV, and at 3.13 eV all of them do, a spread of 0.97 eV. By axis, it is first reached at 2.16 eV across c and 3.13 eV along c.", "Up to 9 eV, the mean ε₂, smoothed by 0.1 eV, has a peak of 15 at 5.8 eV.", "Light of 589 nm lies above the direct gap, so the index there is the real part of a complex one, which we haven't tested and which can change fast with the wavelength. The mean index rises by 0.0933 from 656 to 486 nm, for an Abbe number of 18.0, which doesn't count, since the crystal absorbs at or near those wavelengths.", "Sunlight (AM1.5G) offers 17.9 mA/cm² above the band gap of 1.86 eV, of which a film 500 nm thick on a mirror, with no reflection at its front, absorbs 11.6. With only the radiative loss of a perfect absorber with that gap, a film's efficiency would be 16.5%.", "Spin–orbit coupling, which is left out, narrows the least direct gap by 0.16 eV, and may move the onsets by as much. The absorption at 589 nm could then be much stronger.", "The remaining notes are on the crystal's structure and ground state.", "Another structure of this formula, one from the Materials Project in space group P2_1/m, lies 14 meV per atom below the crystal."]}, "run_times": {"this_property": ["HSE06 single point with band energies (6 atoms, 128 k-points, bands at 2 k-points): 11 s on 16 vCPUs (Intel Xeon).", "r²SCAN single point with independent-particle optics (6 atoms, 150 k-points, 75-point k-mesh for the optics, 66 bands, k·p interpolation between the k-points): 15 s on 4 vCPUs (AMD EPYC).", "r²SCAN single point with independent-particle optics (6 atoms, 150 k-points, 1 k-point for the optics, 19 empty bands): 4 s on 4 vCPUs (AMD EPYC).", "Together these used 4.2 vCPU-minutes."]}}